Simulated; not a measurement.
{"subject": "A step of wet etching: the Si–O bond of Si(CH=CH₂)(OH)₂–OSiH₃, attacked in water by water, with 3 further water molecules", "context": "The cluster is a free molecule that stands for one site of a low-k film or a silane's monolayer, with no lattice to hold it. The etchant is met in rinses and every aqueous bath. Clusters and etchants are crossed systematically, so this needn't be a workable etch, and one step's rate isn't a film's etch rate.", "cluster_smiles": "C=C[Si:1](O)(O)[O:2][SiH3]", "etchant_smiles": "[OH2:3]", "numbered_atoms": "1 is the centre, 2 leaves it, and 3 or an atom like it attacks. Protons on N, O, S and halogens are free to move, so the names are of the starting forms.", "total_charge": 0, "method": {"search": "A learned potential (OrbMol-v2), with a correction for the solvent that we fitted to DFT, searched at random for the complexes, intermediates and saddles, with protons passing directly or by way of the other molecules. It kept only paths on which the named etchant breaks the named bond, though a water may bind the centre too, and which leave the cluster's other bonds whole. So an attack by another of the molecules, on another bond or on a capping group may be faster. Most of that search ran on a quicker network that we taught to copy the potential, which then refined the lowest. All structures are closed shells, so no path by way of radicals, or of the solid's own electrons and holes, was searched.", "structures_and_vibrations": "B3LYP-D4 in PySCF, in a C-PCM continuum of water with SMD's radii (but at least 2 Å for metals), then converged the lowest candidates, followed each saddle downhill to both its ends by relaxations in short steps, and gave the vibrations, by differences of its forces. Its basis is def2-SVP on H to F, and def2-TZVP on heavier atoms without the main groups' f functions, with diffuse functions on N, chalcogens and halogens. Every structure, vibration and energy here is from DFT or beyond. ", "energies": "Final energies are single points by PySCF, in the def2-TZVPD basis with density fitting, in SMD's continuum of water at 25 °C, with SMD18's radii for Br and I and at least 2 Å for each metal. Elements past Kr have def2's scalar-relativistic core potentials, and there is no other relativity, no spin–orbit coupling and no counterpoise correction. The second continuum is C-PCM, with 1.2 times the van der Waals radii (1.32 Å for H, and at least 2.4 Å for metals) and no surface tensions. The values in a vacuum are on the same structures. There most ions with two or more negative charges don't bind their last electrons, which only the basis holds in. CCSD(T) is a composite estimate of its basis limit in a vacuum, with ωB97M-V's solvation energy added: Hartree–Fock in quadruple zeta, MP2's correlation extrapolated from triple and quadruple zeta (both by PySCF), and Psi4's DLPNO-CCSD(T) less its local MP2 in triple zeta, with its normal cut-offs, but for a tight one on pairs and looser ones on triples. The bases are jun-cc-pV(n+d)Z for H, B to F and Al to Cl, cc-pwCVnZ for the d block, and aug-cc-pwCVnZ less its highest diffuse shell for the heavier p block, with core potentials from Cu on. The d block's outer cores and the heavier p block's d shells are correlated, and other cores are frozen. On 14 small reactions of ours, the local approximation was 0.014 eV (0.6% of their mean size) from canonical CCSD(T) on average, and at most 0.04 eV (3%), and bound every complex a little too weakly.", "charges_and_bond_orders": "Charges, Wiberg's bond orders (both in intrinsic atomic orbitals) and frontier levels are ωB97M-V's in SMD. Atoms are numbered by their lines in that point's own structure, and angles are in degrees.", "free_energies": "A free energy adds to each method's energy the zero-point and thermal terms of a rigid rotor and harmonic oscillator, with Grimme's free-rotor entropy for soft modes, at 1 mol/L. Each state is the lowest arrangement that was found for it, with no symmetry number or entropy of conformers, so values are for one bond. Changes of conformer and of hydrogen bonds, the moves of protons away from an intermediate's centre or within the reactants' and products' complexes, and a metal's uptake of water are all taken to be fast.", "barriers_and_rates": "The barrier is the largest rise in free energy along the path, from the separate reactants, their complex, or any intermediate that is reached before that rise's top. B3LYP-D4, with estimated thermal terms, judges which minima off the path are so reached. But where such a minimum seemed deep enough to raise the barrier, and its way in lay within about 30 kJ/mol of that top, ωB97M-V at 25 °C settles it for all methods. Every method's barrier is along the path that is lowest by ωB97M-V, which needn't be its own lowest. Rates are Eyring's, with no tunnelling or recrossing. The continuum is that of pure water at 25 °C at every temperature, which is a rough stand-in for a hot or concentrated bath, and its own entropy is counted in the energy. Bringing molecules together costs a gas's entropy here, so a barrier from the separate reactants probably grows too fast with temperature, by roughly 15 kJ/mol in 100 K, and these rates give no reliable activation energy."}, "known_errors": "These calculations missed their check against measurements, in every method. On 31 measured rates of molecules in water, ωB97M-V's barriers are 13 kJ/mol (17%) off on average, which is over a hundredfold in rate. It orders 49 of 53 clearly different pairs of molecules' rates rightly, but its differences are about as far off as the measured ones are large. Against 19 etch rates of Si, Ge and their compounds, each taken as one site's barrier, it's 27 kJ/mol (30%) off, and orders only 16 of 21 clear pairs rightly, so it doesn't predict selectivities. Its 22 activation energies are 30 kJ/mol (51%) too low on average. No molecule tested an oxidation, fluoride's attack on Si, or any bond of Si or Ge but Si–O, and nothing tested HfO₂, ZrO₂, a low-k film or any III–V compound but AlN. For Si–O bonds, ωB97M-V's barriers are 13 kJ/mol (19%) too high on average for four methylsiloxanes with H₃O⁺ and OH⁻, but 30 (30%) too low against six etch rates of silica. In our own tests, three new searches in place of the one, with an earlier and less thorough way of following them up, moved 102 barriers by 4 kJ/mol (6%) on average, 13 of them by over 10, and by at most 26. Converging and vibrating the structures again in a triple-zeta basis on every atom moved 21 smaller cases' barriers by 1.2 kJ/mol (1.4%) on average, and by at most 4. The forces leave out the grid's response. Adding it, on a finer grid, moved 34 structures' free energies by 0.3 kJ/mol on average (0.4% of a typical barrier), and by at most 3.", "separate_reactants": {"about": "The zero of every level is the cluster alone at 1 mol/L, and the etchant together with its waters at 13.8 mol/L, which is pure water's 55.3 shared among such clusters, each in the continuum.", "cluster": {"centre": "Si3", "centre's_charge": 1.85, "centre's_neighbours": [{"atoms": "Si3–O6", "group": "O(Si), which leaves", "length_ang": 1.632, "bond_order": 0.72, "charge": -1.02, "hydrogen_bonds_accepted": 0}, {"atoms": "Si3–C2", "group": "CH(C)", "length_ang": 1.841, "bond_order": 0.78, "charge": -0.62, "angle_from_the_leaving_atom": 110}, {"atoms": "Si3–O4", "group": "OH", "length_ang": 1.647, "bond_order": 0.74, "charge": -0.91, "hydrogen_bonds_accepted": 0, "angle_from_the_leaving_atom": 108}, {"atoms": "Si3–O5", "group": "OH", "length_ang": 1.642, "bond_order": 0.76, "charge": -0.91, "hydrogen_bonds_accepted": 0, "angle_from_the_leaving_atom": 112}], "highest_filled_eV": -10.318, "lowest_empty_eV": 0.797}, "etchant_with_its_waters": {"molecules": "4 H₂O", "highest_filled_eV": -11.552}}, "mechanism": "associative: the centre takes a new group, and the bond breaks afterwards", "lowest_path_found": [{"point": "the reactants' complex", "molecules": "Si₂C₂H₈O₃ + 4 H₂O", "free_energy_at_25_C_kJ_per_mol": {"ωB97M-V": 11.7, "PBE0-D3(BJ)": 7.0, "r²SCAN-D4": 6.3, "LC-ωPBE-D3(BJ)": 12.4, "ωB97M-V in C-PCM": 11.2}, "energy_without_thermal_terms_by_ωB97M-V_kJ_per_mol": -39.8, "centre": "Si3", "centre's_charge": 1.81, "centre's_neighbours": [{"atoms": "Si3–O6", "group": "O(Si), which leaves", "length_ang": 1.634, "bond_order": 0.72, "charge": -1.01, "hydrogen_bonds_accepted": 0}, {"atoms": "Si3–C2", "group": "CH(C)", "length_ang": 1.843, "bond_order": 0.78, "charge": -0.61, "angle_from_the_leaving_atom": 109}, {"atoms": "Si3–O4", "group": "OH", "length_ang": 1.649, "bond_order": 0.74, "charge": -0.91, "hydrogen_bonds_accepted": 1, "angle_from_the_leaving_atom": 105}, {"atoms": "Si3–O5", "group": "OH", "length_ang": 1.64, "bond_order": 0.78, "charge": -0.93, "hydrogen_bonds_accepted": 0, "angle_from_the_leaving_atom": 112}]}, {"point": "saddle 1", "what": "Between the two ends of its descents, Si3–O9 forms, H20 moves from O8 to O11 and H23 moves from O9 to O8.", "unstable_mode_per_cm": "695i", "that_mode_mostly_changes": ["O11–H20", "O8–H20"], "free_energy_at_25_C_kJ_per_mol": {"ωB97M-V": 95.7, "PBE0-D3(BJ)": 87.5, "r²SCAN-D4": 78.7, "LC-ωPBE-D3(BJ)": 91.4, "ωB97M-V in C-PCM": 105.0}, "energy_without_thermal_terms_by_ωB97M-V_kJ_per_mol": 44.6, "note": "By ωB97M-V, with the thermal terms, it lies under a neighbouring minimum, and so is no barrier from that side.", "centre": "Si3", "centre's_charge": 1.76, "centre's_neighbours": [{"atoms": "Si3–O6", "group": "O(Si), which leaves", "length_ang": 1.794, "bond_order": 0.52, "charge": -1.04, "hydrogen_bonds_accepted": 0}, {"atoms": "Si3–C2", "group": "CH(C)", "length_ang": 1.882, "bond_order": 0.73, "charge": -0.59, "angle_from_the_leaving_atom": 92}, {"atoms": "Si3–O4", "group": "OH", "length_ang": 1.714, "bond_order": 0.64, "charge": -0.88, "hydrogen_bonds_accepted": 1, "angle_from_the_leaving_atom": 89}, {"atoms": "Si3–O5", "group": "OH", "length_ang": 1.695, "bond_order": 0.7, "charge": -0.92, "hydrogen_bonds_accepted": 0, "angle_from_the_leaving_atom": 90}, {"atoms": "Si3–O9", "group": "OH", "length_ang": 1.805, "bond_order": 0.51, "charge": -0.86, "hydrogen_bonds_accepted": 1, "angle_from_the_leaving_atom": 176}], "other_changing_bonds": [{"atoms": "O8–H20", "length_ang": 1.208, "bond_order": 0.42}, {"atoms": "O8–H23", "length_ang": 1.058, "bond_order": 0.6}, {"atoms": "O9–H23", "length_ang": 1.443, "bond_order": 0.24}, {"atoms": "O11–H20", "length_ang": 1.214, "bond_order": 0.42}]}, {"point": "intermediate 1", "what": "an adduct", "molecules": "Si₂C₂H₉O₄⁻ + H₃O⁺ + 2 H₂O", "free_energy_at_25_C_kJ_per_mol": {"ωB97M-V": 99.1, "PBE0-D3(BJ)": 93.9, "r²SCAN-D4": 84.5, "LC-ωPBE-D3(BJ)": 99.4, "ωB97M-V in C-PCM": 104.7}, "energy_without_thermal_terms_by_ωB97M-V_kJ_per_mol": 31.2, "centre": "Si3", "centre's_charge": 1.74, "centre's_neighbours": [{"atoms": "Si3–O6", "group": "O(Si), which leaves", "length_ang": 1.762, "bond_order": 0.54, "charge": -1.04, "hydrogen_bonds_accepted": 0}, {"atoms": "Si3–C2", "group": "CH(C)", "length_ang": 1.885, "bond_order": 0.75, "charge": -0.58, "angle_from_the_leaving_atom": 95}, {"atoms": "Si3–O4", "group": "OH", "length_ang": 1.732, "bond_order": 0.62, "charge": -0.86, "hydrogen_bonds_accepted": 1, "angle_from_the_leaving_atom": 88}, {"atoms": "Si3–O5", "group": "OH", "length_ang": 1.712, "bond_order": 0.65, "charge": -0.87, "hydrogen_bonds_accepted": 1, "angle_from_the_leaving_atom": 89}, {"atoms": "Si3–O9", "group": "OH", "length_ang": 1.807, "bond_order": 0.52, "charge": -0.9, "hydrogen_bonds_accepted": 1, "angle_from_the_leaving_atom": 173}]}, {"point": "saddle 2", "what": "Between the two ends of its descents, Si3–O6 breaks and H27 moves from O11 to O6.", "unstable_mode_per_cm": "547i", "that_mode_mostly_changes": ["O6–H27", "O11–H27"], "free_energy_at_25_C_kJ_per_mol": {"ωB97M-V": 93.7, "PBE0-D3(BJ)": 87.6, "r²SCAN-D4": 80.0, "LC-ωPBE-D3(BJ)": 91.1, "ωB97M-V in C-PCM": 99.9}, "energy_without_thermal_terms_by_ωB97M-V_kJ_per_mol": 35.8, "note": "By ωB97M-V, with the thermal terms, it lies under a neighbouring minimum, and so is no barrier from that side.", "centre": "Si3", "centre's_charge": 1.77, "centre's_neighbours": [{"atoms": "Si3–O6", "group": "O(Si), which leaves", "length_ang": 1.913, "bond_order": 0.4, "charge": -0.93, "hydrogen_bonds_accepted": 1}, {"atoms": "Si3–C2", "group": "CH(C)", "length_ang": 1.871, "bond_order": 0.73, "charge": -0.6, "angle_from_the_leaving_atom": 91}, {"atoms": "Si3–O4", "group": "OH", "length_ang": 1.694, "bond_order": 0.68, "charge": -0.87, "hydrogen_bonds_accepted": 1, "angle_from_the_leaving_atom": 85}, {"atoms": "Si3–O5", "group": "OH", "length_ang": 1.759, "bond_order": 0.59, "charge": -0.96, "hydrogen_bonds_accepted": 0, "angle_from_the_leaving_atom": 174}, {"atoms": "Si3–O9", "group": "OH", "length_ang": 1.694, "bond_order": 0.68, "charge": -0.87, "hydrogen_bonds_accepted": 1, "angle_from_the_leaving_atom": 85}], "other_changing_bonds": [{"atoms": "O6–H27", "length_ang": 1.246, "bond_order": 0.38}, {"atoms": "O11–H27", "length_ang": 1.176, "bond_order": 0.45}]}, {"point": "the products' complex", "molecules": "SiC₂H₆O₃ + SiH₄O + 3 H₂O", "free_energy_at_25_C_kJ_per_mol": {"ωB97M-V": 24.7, "PBE0-D3(BJ)": 20.0, "r²SCAN-D4": 17.8, "LC-ωPBE-D3(BJ)": 25.8, "ωB97M-V in C-PCM": 28.2}, "energy_without_thermal_terms_by_ωB97M-V_kJ_per_mol": -27.1, "centre": "Si3", "centre's_charge": 1.83, "centre's_neighbours": [{"atoms": "Si3–O6", "group": "OH(Si), which leaves", "length_ang": 3.616, "bond_order": 0, "charge": -0.9, "hydrogen_bonds_accepted": 1}, {"atoms": "Si3–C2", "group": "CH(C)", "length_ang": 1.848, "bond_order": 0.76, "charge": -0.63}, {"atoms": "Si3–O4", "group": "OH", "length_ang": 1.635, "bond_order": 0.77, "charge": -0.94, "hydrogen_bonds_accepted": 0}, {"atoms": "Si3–O5", "group": "OH", "length_ang": 1.647, "bond_order": 0.75, "charge": -0.91, "hydrogen_bonds_accepted": 0}, {"atoms": "Si3–O9", "group": "OH", "length_ang": 1.65, "bond_order": 0.73, "charge": -0.9, "hydrogen_bonds_accepted": 1}]}], "barrier": {"at_25_C_kJ_per_mol": {"ωB97M-V": 99.1, "PBE0-D3(BJ)": 93.9, "r²SCAN-D4": 84.5, "LC-ωPBE-D3(BJ)": 99.4, "ωB97M-V in C-PCM": 105.0}, "range_over_the_methods_kJ_per_mol": 20.5, "that_range_as_percent_of_ωB97M-V's_barrier": 21, "by_ωB97M-V_it_runs": "from the separate reactants to intermediate 1", "its_parts_by_ωB97M-V_kJ_per_mol": {"energy_in_a_vacuum": 21.5, "the_continuum": 9.7, "zero_point_energy": 15.4, "thermal_enthalpy": -6.6, "minus_T_times_entropy": 59.2}, "the_same_rise_by_the_structures'_B3LYP-D4_kJ_per_mol": 105.9}, "rates": [{"celsius": 25, "barrier_by_ωB97M-V_kJ_per_mol": 99.1, "log10_of_the_rate_per_second_in_pure_water": {"ωB97M-V": -4.6, "PBE0-D3(BJ)": -3.7, "r²SCAN-D4": -2.0, "LC-ωPBE-D3(BJ)": -4.6, "ωB97M-V in C-PCM": -5.6}}, {"celsius": 80, "barrier_by_ωB97M-V_kJ_per_mol": 110.1, "log10_of_the_rate_per_second_in_pure_water": {"ωB97M-V": -3.4, "PBE0-D3(BJ)": -2.7, "r²SCAN-D4": -1.3, "LC-ωPBE-D3(BJ)": -3.5, "ωB97M-V in C-PCM": -4.2}}, {"celsius": 160, "barrier_by_ωB97M-V_kJ_per_mol": 126.1, "log10_of_the_rate_per_second_in_pure_water": {"ωB97M-V": -2.3, "PBE0-D3(BJ)": -1.6, "r²SCAN-D4": -0.5, "LC-ωPBE-D3(BJ)": -2.3, "ωB97M-V in C-PCM": -2.9}}], "net_reaction": {"about": "That bond's reaction with the neutral reagent, between separate molecules in the continuum with no explicit water, each at 1 mol/L but for water, which is pure. Against eight measured equilibria, ωB97M-V's net reactions are 28 kJ/mol (109%) too favourable for the four in which HF replaces a borate's OH, and 6 (47%) off on average for the rest.", "smiles": "C=C[Si](O)(O)O[SiH3] + O >> C=C[Si](O)(O)O + O[SiH3]", "free_energy_at_25_C_kJ_per_mol": {"ωB97M-V": 5.2, "PBE0-D3(BJ)": 5.9, "r²SCAN-D4": 4.4, "LC-ωPBE-D3(BJ)": 7.7, "CCSD(T)": 7.3, "ωB97M-V in C-PCM": 6.1}, "energy_without_thermal_terms_by_ωB97M-V_kJ_per_mol": 19.0}, "other_saddles_or_held_points": {"about": "These are the structures' own B3LYP-D4 energies, with no thermal terms, above the reactants' complex. None is on the paths above.", "list": [{"between": ["the reactants' complex", "an adduct"], "is_a_saddle": true, "energy_kJ_per_mol": 59.1, "changing_bonds_ang": ["Si–O 2.25"]}, {"between": ["the products' complex", "an adduct"], "is_a_saddle": true, "energy_kJ_per_mol": 106.3, "changing_bonds_ang": ["O–H 1.54", "O–H 1.54", "O–H 1.03", "O–H 1.23", "O–H 1.03", "O–H 1.19"]}, {"between": ["the reactants' complex", "the products' complex"], "is_a_saddle": true, "energy_kJ_per_mol": 119.0, "changing_bonds_ang": ["Si–O 2.40", "O–H 1.06", "O–H 1.45"]}]}, "starts_in_the_search": 8927, "series": ["Si(OH)₂R–OSiH₃, in which what changes is the group R on the centre", "Si(CH=CH₂)(OH)₂–OSiH₃ with each etchant"], "structures_ang": {"the separate cluster": ["C -1.118 0.999 1.695", "C -0.711 -0.279 1.630", "Si 0.383 -0.947 0.309", "O 1.824 -1.505 0.879", "O -0.372 -2.251 -0.342", "O 0.685 0.202 -0.809", "Si 0.195 1.122 -2.082", "H -1.760 1.365 2.504", "H -0.826 1.739 0.941", "H -1.037 -0.968 2.422", "H 2.472 -0.868 1.216", "H 0.104 -2.807 -0.979", "H 0.325 2.551 -1.716", "H 1.055 0.826 -3.252", "H -1.219 0.820 -2.415"], "the reactants' complex": ["C 0.818 -3.038 2.427", "C 0.137 -2.551 1.377", "Si 0.267 -0.815 0.772", "O 0.878 -0.713 -0.756", "O -1.229 -0.145 0.827", "O 1.329 0.009 1.702", "Si 1.759 1.410 2.442", "O -0.709 -1.498 -2.739", "O -2.589 0.474 -2.667", "O -1.432 2.068 -0.749", "O 1.167 1.947 -1.528", "H 0.720 -4.081 2.752", "H 1.504 -2.412 3.009", "H -0.535 -3.230 0.834", "H 0.302 -1.051 -1.501", "H -1.375 0.692 0.319", "H 2.700 1.086 3.539", "H 2.424 2.310 1.466", "H 0.561 2.089 2.993", "H -1.426 -0.811 -2.748", "H -1.160 -2.334 -2.549", "H -2.661 0.957 -3.505", "H -2.229 1.128 -2.022", "H -1.757 2.927 -0.439", "H -0.487 2.202 -1.023", "H 1.814 2.384 -0.954", "H 1.206 0.994 -1.280"], "saddle 1": ["C -1.168 -2.049 0.075", "C -0.949 -0.725 0.076", "Si 0.047 0.260 1.332", "O 1.244 1.314 0.703", "O -0.124 0.130 3.013", "O -1.122 1.620 1.306", "Si -2.680 1.931 0.985", "O 2.487 -1.804 -0.616", "O 1.283 -1.052 1.437", "O 0.287 0.495 -3.237", "O 2.350 0.423 -1.534", "H -1.818 -2.533 -0.665", "H -0.713 -2.711 0.820", "H -1.461 -0.144 -0.707", "H 0.881 2.203 0.571", "H -0.736 0.795 3.358", "H -3.065 3.229 1.604", "H -3.593 0.883 1.522", "H -2.944 2.038 -0.479", "H 2.450 -0.730 -1.167", "H 1.929 -2.429 -1.106", "H 1.911 -0.932 2.164", "H 1.970 -1.563 0.275", "H -0.459 0.080 -2.774", "H 0.408 -0.039 -4.039", "H 1.971 0.860 -0.710", "H 1.613 0.452 -2.209"], "intermediate 1": ["C -1.997 -1.444 -2.582", "C -0.764 -1.434 -2.051", "Si -0.145 -0.359 -0.632", "O 0.397 1.250 -0.973", "O -0.021 -0.936 0.976", "O -1.728 0.308 -0.237", "Si -2.924 -0.113 0.777", "O 0.481 1.101 2.741", "O 1.556 -0.922 -0.863", "O 3.504 0.049 0.610", "O 1.991 2.056 0.882", "H -2.263 -2.097 -3.422", "H -2.795 -0.797 -2.203", "H -0.034 -2.118 -2.508", "H -0.355 1.864 -0.965", "H 0.771 -1.475 1.118", "H -2.679 0.357 2.169", "H -3.146 -1.584 0.832", "H -4.190 0.516 0.311", "H 1.423 1.803 1.696", "H 0.181 0.334 2.189", "H 1.843 -0.908 -1.786", "H -0.322 1.609 2.938", "H 2.817 -0.389 0.011", "H 4.294 0.179 0.062", "H 2.726 1.323 0.826", "H 1.381 1.830 0.085"], "saddle 2": ["C 2.390 1.929 0.863", "C 1.741 1.788 -0.303", "Si 0.808 0.251 -0.824", "O 1.157 -1.195 -0.014", "O 1.872 -0.101 -2.181", "O -0.489 0.531 0.553", "Si -1.006 1.982 1.174", "O -0.182 -3.036 1.459", "O -0.508 0.328 -1.888", "O -2.674 -1.324 -1.635", "O -2.061 -1.275 0.918", "H 3.000 2.811 1.092", "H 2.342 1.164 1.646", "H 1.845 2.591 -1.047", "H 1.804 -1.719 -0.509", "H 2.814 -0.004 -1.986", "H -2.423 1.784 1.571", "H -0.233 2.381 2.373", "H -0.932 3.059 0.160", "H 0.096 -3.031 2.388", "H 0.405 -2.381 1.002", "H -0.215 0.249 -2.809", "H -2.480 -2.141 -2.120", "H -2.395 -1.452 -0.014", "H -1.899 -0.730 -1.805", "H -1.487 -2.055 1.184", "H -1.290 -0.402 0.754"], "the products' complex": ["C 0.653 1.345 2.579", "C 1.341 0.293 2.105", "Si 1.931 0.141 0.361", "O 1.526 1.456 -0.522", "O 3.563 -0.051 0.241", "O -1.268 -1.538 0.204", "Si -2.126 -1.226 1.588", "O 0.723 -1.197 -3.024", "O 1.363 -1.261 -0.300", "O -1.699 -0.360 -2.144", "O -1.087 1.992 -0.866", "H 0.303 1.393 3.617", "H 0.406 2.205 1.946", "H 1.550 -0.539 2.792", "H 0.565 1.689 -0.638", "H 4.130 0.685 0.517", "H -2.338 0.229 1.775", "H -3.451 -1.895 1.536", "H -1.333 -1.779 2.708", "H 1.089 -1.233 -2.110", "H 1.245 -0.518 -3.478", "H -1.560 -1.131 -0.658", "H 0.422 -1.471 -0.066", "H -0.870 -0.651 -2.608", "H -2.440 -0.569 -2.734", "H -1.239 2.768 -1.426", "H -1.401 1.222 -1.396"]}, "run_times": ["search by a learned potential (OrbMol-v2) plus a model of solvation (27 atoms): 683 s on 32 vCPUs (Intel Xeon).", "convergence of saddles, with the descents to their ends, by B3LYP-D4 in C-PCM water, in PySCF, 6 runs (27 atoms): 560 to 1,267 s each on 8 vCPUs (AMD EPYC, Intel Xeon).", "relaxation of the lowest candidates by B3LYP-D4 in C-PCM water, in PySCF, 3 runs (27 atoms): 386 to 457 s each on 8 vCPUs (AMD EPYC, Intel Xeon).", "vibrations by B3LYP-D4 in C-PCM water, in PySCF, 6 runs (15 to 27 atoms): 150 to 959 s each on 16 vCPUs (AMD EPYC, Intel Xeon).", "def2-TZVPD single points in PySCF, in four functionals in SMD water, and in ωB97M-V also in C-PCM and a vacuum, 13 runs (3 to 27 atoms): 18 to 1,140 s each on 4 vCPUs (AMD EPYC, Intel Xeon).", "search by a learned potential (OrbMol-v2) plus a model of solvation, 3 runs (12 to 15 atoms): 78 to 287 s each on 16 vCPUs (AMD EPYC).", "relaxation of the lowest candidates by B3LYP-D4 in C-PCM water, in PySCF, 5 runs (3 to 15 atoms): 17 to 187 s each on 4 vCPUs (AMD EPYC).", "vibrations by B3LYP-D4 in C-PCM water, in PySCF, 4 runs (3 to 12 atoms): 7 to 235 s each on 4 vCPUs (AMD EPYC, Intel Xeon).", "search by a learned potential (OrbMol-v2) plus a model of solvation, 2 runs (3 to 6 atoms): 10 to 18 s each on 4 vCPUs (AMD EPYC)."]}